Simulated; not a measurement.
{"formula": "Y6As2Te3S", "space_group": "C2/m", "property": "Bader charges", "method": {"name": "r²SCAN+rVV10, with Bader's analysis of the density", "program": "our DFT code", "known_error": "In our tests on over 100 crystals, our DFT code's and VASP's mean charges of an element differed by 0.01 e in the median, and by about 0.3 e at most, in perchlorates, where our DFT code's match a calculation with all the electrons."}, "notes": ["Sites are numbered by element in the order of the structure's list, and are given only where an element's atoms differ by 0.05 e or more.", "A Bader charge is not an oxidation state: in a salt it's usually smaller, and in an alloy it also counts how the atoms share the space.", "Our own script averages the atoms' charges, and gives any maximum of the density on a bond between two like atoms of a non-metal or metalloid to those atoms.", "Electrons between the atoms, as in an electride, count as an atom's unless the density has a maximum there.", "The values leave out spin–orbit coupling."], "structure": {"cell": {"a": 18.434, "b": 4.147, "c": 8.47, "beta": 105.25}, "sites": [["Y", "4i", 0.1549, 0, 0.5973], ["Y", "4i", 0.1731, 0, 0.0642], ["Y", "4i", 0.4935, 0, 0.2776], ["As", "4i", 0.3335, 0, 0.1683], ["Te", "2a", 0, 0, 0], ["Te", "4i", 0.3322, 0, 0.6659], ["S", "2c", 0, 0, 0.5]], "relaxed_in": "r²SCAN+rVV10", "starting_structure": "a calculated one from the Alexandria database"}, "values": {"mean_charges_e": {"Y": 1.7, "As": -2.03, "Te": -1.44, "S": -1.83}, "charges_of_unlike_sites_e": {"Y1": 1.7, "Y2": 1.73, "Y3": 1.68}, "mean_basin_volumes_Å3": {"Y": 16.3, "As": 33.5, "Te": 39.6, "S": 28.6}}, "ground_state": {"method": "r²SCAN+rVV10", "program": "our DFT code", "energy_above_hull_meV_per_atom": 25, "magnetic_order": "none"}, "run_times": {"this_property": ["Our DFT code, r²SCAN+rVV10 single point with Bader charges (12 atoms, 288 k-points): 23 s on 16 vCPUs (AMD EPYC)."]}}